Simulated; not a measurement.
{"formula": "GeS2", "space_group": "Ibam", "property": "orbital make-up of the electronic states", "method": {"name": "r²SCAN+rVV10, with Löwdin's projections of the states", "program": "our DFT code", "known_error": "In our tests on 61 crystals, our DFT code and VASP agreed within 0.05 eV on a centre and 1 point on a share nine times in ten, but another choice of orbitals often changes a share by 10 to 60% of itself, and typically moves a centre by 0.1 eV, or by 0.3 for an early metal's d and 0.7 for a metal's p."}, "notes": ["Our DFT code projects the states on free atoms' orbitals, made orthogonal by Löwdin's method, and our own script averages over energy, so counts and shares are approximate.", "A shell's centre is the mean energy of the middle 80% of its filled states, over all its element's atoms, and its marks are the means around their 10% and 90% points. Its count includes its share of the bonds, so a formally empty shell has one too.", "Energies are from the valence-band top, and states are counted down to −17 eV. A shell may have gaps between its marks, so its centre is a mean and needn't be a level. Weight in a distant band can pull a mark far out, and the centre too.", "The shares of the highest filled and the lowest empty state are means over any states that are degenerate with them. Those within 0.3 eV can differ, since a flatter band nearby can outweigh that state.", "The rest of the states lies in shells that aren't named, such as most elements' outer s, or in no orbital, as between the atoms.", "The remaining notes are on the crystal's structure and ground state.", "The gap in r²SCAN+rVV10 is typically 20 to 30% too narrow, by our tests."], "caution": "The crystal's structure or ground state is in some doubt; see the notes after the results.", "values": {"filled_shells": {"Ge 4s": {"electrons_per_atom": 1.2, "centre_eV": -9.53, "lower_mark_eV": -14.7, "upper_mark_eV": -5.9}, "Ge 4p": {"electrons_per_atom": 2.1, "centre_eV": null, "lower_mark_eV": null, "upper_mark_eV": -2.0}, "S 3p": {"electrons_per_atom": 4.5, "centre_eV": -2.12, "lower_mark_eV": -5.6, "upper_mark_eV": -0.4}}, "shares_within_0.3_eV_of_the_valence_band_top_percent": {"S 3p": 98, "the rest": 1}, "shares_within_0.3_eV_of_the_conduction_band_bottom_percent": {"S 3p": 58, "Ge 4s": 34, "Ge 4p": 2, "the rest": 6}, "shares_of_the_highest_filled_state_percent": {"S 3p": 99, "the rest": 1}, "shares_of_the_lowest_empty_state_percent": {"S 3p": 59, "Ge 4s": 35, "the rest": 6}}, "structure": {"cell": {"a": 5.999, "b": 8.789, "c": 5.859}, "sites": [["Ge", "4a", 0, 0, 0.25], ["S", "8j", 0.2075, 0.1283, 0]], "relaxed_in": "r²SCAN+rVV10", "starting_structure": "a calculated one from the Alexandria database"}, "ground_state": {"method": "r²SCAN+rVV10", "program": "our DFT code", "energy_above_hull_meV_per_atom": 39, "magnetic_order": "none"}, "notes_on_the_results": {"notes": ["Part of Ge 4p lies far down, among the s bands, which pull its lower mark down to −13.1 eV, and can pull its centre too, which comes out at −6.08 eV, so neither is given as a value.", "The remaining notes are on the crystal's structure and ground state.", "The crystal lies 39 meV per atom above another structure of this formula, a measured one (COD 1528803) in space group I-42d, whose strongest bonds, judged by their lengths, form a three-dimensional network."]}, "run_times": {"this_property": ["Our DFT code, r²SCAN+rVV10 single point with density of states (6 atoms, 6×6×6 k-mesh, 13×13×13 k-mesh for the density of states): 14 s on 16 vCPUs (AMD EPYC)."]}}